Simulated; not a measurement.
{"subject": "A step of wet etching: the Si–O bond of Si(OSiH₃)₂(SiH₃)–OSiH₃, attacked in water by H₃PO₄, with 3 further water molecules", "context": "The cluster is a free molecule that stands for one site of silicon's native oxide, with no lattice to hold it. The etchant is met in hot phosphoric acid. Clusters and etchants are crossed systematically, so this needn't be a workable etch, and one step's rate isn't a film's etch rate.", "cluster_smiles": "[SiH3]O[Si:1]([SiH3])(O[SiH3])[O:2][SiH3]", "etchant_smiles": "[OH:3]P(O)(O)=O", "numbered_atoms": "1 is the centre, 2 leaves it, and 3 or an atom like it attacks. Protons on N, O, S and halogens are free to move, so the names are of the starting forms.", "total_charge": 0, "method": {"search": "A learned potential (OrbMol-v2), with a correction for the solvent that we fitted to DFT, searched at random for the complexes, intermediates and saddles, with protons passing directly or by way of the other molecules. It kept only paths on which the named etchant breaks the named bond, though a water may bind the centre too, and which leave the cluster's other bonds whole. So an attack by another of the molecules, on another bond or on a capping group may be faster. Most of that search ran on a quicker network that we taught to copy the potential, which then refined the lowest. All structures are closed shells, so no path by way of radicals, or of the solid's own electrons and holes, was searched.", "structures_and_vibrations": "B3LYP-D4 in PySCF, in a C-PCM continuum of water with SMD's radii (but at least 2 Å for metals), then converged the lowest candidates, followed each saddle downhill to both its ends by relaxations in short steps, and gave the vibrations, by differences of its forces. Its basis is def2-SVP on H to F, and def2-TZVP on heavier atoms without the main groups' f functions, with diffuse functions on N, chalcogens and halogens. Every structure, vibration and energy here is from DFT or beyond. ", "energies": "Final energies are single points by PySCF, in the def2-TZVPD basis with density fitting, in SMD's continuum of water at 25 °C, with SMD18's radii for Br and I and at least 2 Å for each metal. Elements past Kr have def2's scalar-relativistic core potentials, and there is no other relativity, no spin–orbit coupling and no counterpoise correction. The second continuum is C-PCM, with 1.2 times the van der Waals radii (1.32 Å for H, and at least 2.4 Å for metals) and no surface tensions. The values in a vacuum are on the same structures. There most ions with two or more negative charges don't bind their last electrons, which only the basis holds in. CCSD(T) is a composite estimate of its basis limit in a vacuum, with ωB97M-V's solvation energy added: Hartree–Fock in quadruple zeta, MP2's correlation extrapolated from triple and quadruple zeta (both by PySCF), and Psi4's DLPNO-CCSD(T) less its local MP2 in triple zeta, with its normal cut-offs, but for a tight one on pairs and looser ones on triples. The bases are jun-cc-pV(n+d)Z for H, B to F and Al to Cl, cc-pwCVnZ for the d block, and aug-cc-pwCVnZ less its highest diffuse shell for the heavier p block, with core potentials from Cu on. The d block's outer cores and the heavier p block's d shells are correlated, and other cores are frozen. On 14 small reactions of ours, the local approximation was 0.014 eV (0.6% of their mean size) from canonical CCSD(T) on average, and at most 0.04 eV (3%), and bound every complex a little too weakly.", "charges_and_bond_orders": "Charges, Wiberg's bond orders (both in intrinsic atomic orbitals) and frontier levels are ωB97M-V's in SMD. Atoms are numbered by their lines in that point's own structure, and angles are in degrees.", "free_energies": "A free energy adds to each method's energy the zero-point and thermal terms of a rigid rotor and harmonic oscillator, with Grimme's free-rotor entropy for soft modes, at 1 mol/L. Each state is the lowest arrangement that was found for it, with no symmetry number or entropy of conformers, so values are for one bond. Changes of conformer and of hydrogen bonds, the moves of protons away from an intermediate's centre or within the reactants' and products' complexes, and a metal's uptake of water are all taken to be fast.", "barriers_and_rates": "The barrier is the largest rise in free energy along the path, from the separate reactants, their complex, or any intermediate that is reached before that rise's top. B3LYP-D4, with estimated thermal terms, judges which minima off the path are so reached. But where such a minimum seemed deep enough to raise the barrier, and its way in lay within about 30 kJ/mol of that top, ωB97M-V at 25 °C settles it for all methods. Every method's barrier is along the path that is lowest by ωB97M-V, which needn't be its own lowest. Rates are Eyring's, with no tunnelling or recrossing. The continuum is that of pure water at 25 °C at every temperature, which is a rough stand-in for a hot or concentrated bath, and its own entropy is counted in the energy. Bringing molecules together costs a gas's entropy here, so a barrier from the separate reactants probably grows too fast with temperature, by roughly 15 kJ/mol in 100 K, and these rates give no reliable activation energy."}, "known_errors": "These calculations missed their check against measurements, in every method. On 31 measured rates of molecules in water, ωB97M-V's barriers are 13 kJ/mol (17%) off on average, which is over a hundredfold in rate. It orders 49 of 53 clearly different pairs of molecules' rates rightly, but its differences are about as far off as the measured ones are large. Against 19 etch rates of Si, Ge and their compounds, each taken as one site's barrier, it's 27 kJ/mol (30%) off, and orders only 16 of 21 clear pairs rightly, so it doesn't predict selectivities. Its 22 activation energies are 30 kJ/mol (51%) too low on average. No molecule tested an oxidation, fluoride's attack on Si, or any bond of Si or Ge but Si–O, and nothing tested HfO₂, ZrO₂, a low-k film or any III–V compound but AlN. For Si–O bonds, ωB97M-V's barriers are 13 kJ/mol (19%) too high on average for four methylsiloxanes with H₃O⁺ and OH⁻, but 30 (30%) too low against six etch rates of silica. In our own tests, three new searches in place of the one, with an earlier and less thorough way of following them up, moved 102 barriers by 4 kJ/mol (6%) on average, 13 of them by over 10, and by at most 26. Converging and vibrating the structures again in a triple-zeta basis on every atom moved 21 smaller cases' barriers by 1.2 kJ/mol (1.4%) on average, and by at most 4. The forces leave out the grid's response. Adding it, on a finer grid, moved 34 structures' free energies by 0.3 kJ/mol on average (0.4% of a typical barrier), and by at most 3.", "separate_reactants": {"about": "The zero of every level is the cluster alone at 1 mol/L, and the etchant together with its waters at 1 mol/L, each in the continuum.", "cluster": {"centre": "Si3", "centre's_charge": 1.52, "centre's_neighbours": [{"atoms": "Si3–O7", "group": "O(Si), which leaves", "length_ang": 1.635, "bond_order": 0.73, "charge": -1.01, "hydrogen_bonds_accepted": 0}, {"atoms": "Si3–O2", "group": "O(Si)", "length_ang": 1.635, "bond_order": 0.73, "charge": -1.01, "hydrogen_bonds_accepted": 0, "angle_from_the_leaving_atom": 109}, {"atoms": "Si3–Si4", "group": "SiH₃", "length_ang": 2.328, "bond_order": 0.92, "charge": 0.35, "angle_from_the_leaving_atom": 110}, {"atoms": "Si3–O5", "group": "O(Si)", "length_ang": 1.635, "bond_order": 0.73, "charge": -1.01, "hydrogen_bonds_accepted": 0, "angle_from_the_leaving_atom": 109}], "highest_filled_eV": -10.285, "lowest_empty_eV": 0.799, "imaginary_modes_counted_as_real_per_cm": ["11i"]}, "etchant_with_its_waters": {"molecules": "H₃PO₄ + 3 H₂O", "highest_filled_eV": -11.023, "imaginary_modes_counted_as_real_per_cm": ["14i"]}}, "mechanism": "associative: the centre takes a new group, and the bond breaks afterwards", "lowest_path_found": [{"point": "the reactants' complex", "molecules": "Si₅H₁₂O₃ + H₃PO₄ + 3 H₂O", "free_energy_at_25_C_kJ_per_mol": {"ωB97M-V": 34.9, "PBE0-D3(BJ)": 28.9, "r²SCAN-D4": 30.2, "LC-ωPBE-D3(BJ)": 31.7, "ωB97M-V in C-PCM": 37.4}, "energy_without_thermal_terms_by_ωB97M-V_kJ_per_mol": -37.3, "centre": "Si3", "centre's_charge": 1.51, "centre's_neighbours": [{"atoms": "Si3–O7", "group": "O(Si), which leaves", "length_ang": 1.624, "bond_order": 0.75, "charge": -1.0, "hydrogen_bonds_accepted": 0}, {"atoms": "Si3–O2", "group": "O(Si)", "length_ang": 1.652, "bond_order": 0.7, "charge": -0.99, "hydrogen_bonds_accepted": 1, "angle_from_the_leaving_atom": 107}, {"atoms": "Si3–Si4", "group": "SiH₃", "length_ang": 2.335, "bond_order": 0.91, "charge": 0.33, "angle_from_the_leaving_atom": 112}, {"atoms": "Si3–O5", "group": "O(Si)", "length_ang": 1.641, "bond_order": 0.72, "charge": -1.0, "hydrogen_bonds_accepted": 1, "angle_from_the_leaving_atom": 108}]}, {"point": "saddle 1", "what": "Between the two ends of its descents, Si3–O12 forms.", "unstable_mode_per_cm": "68i", "that_mode_mostly_changes": ["Si3–O12"], "free_energy_at_25_C_kJ_per_mol": {"ωB97M-V": 76.5, "PBE0-D3(BJ)": 75.3, "r²SCAN-D4": 72.9, "LC-ωPBE-D3(BJ)": 73.7, "ωB97M-V in C-PCM": 84.4}, "energy_without_thermal_terms_by_ωB97M-V_kJ_per_mol": -11.0, "centre": "Si3", "centre's_charge": 1.46, "centre's_neighbours": [{"atoms": "Si3–O7", "group": "O(Si), which leaves", "length_ang": 1.703, "bond_order": 0.6, "charge": -1.02, "hydrogen_bonds_accepted": 0}, {"atoms": "Si3–O2", "group": "O(Si)", "length_ang": 1.688, "bond_order": 0.66, "charge": -0.98, "hydrogen_bonds_accepted": 2, "angle_from_the_leaving_atom": 95}, {"atoms": "Si3–Si4", "group": "SiH₃", "length_ang": 2.326, "bond_order": 0.91, "charge": 0.36, "angle_from_the_leaving_atom": 102}, {"atoms": "Si3–O5", "group": "O(Si)", "length_ang": 1.665, "bond_order": 0.69, "charge": -0.98, "hydrogen_bonds_accepted": 1, "angle_from_the_leaving_atom": 97}, {"atoms": "Si3–O12", "group": "O(P)", "length_ang": 2.157, "bond_order": 0.27, "charge": -1.01, "hydrogen_bonds_accepted": 0, "angle_from_the_leaving_atom": 179}]}, {"point": "intermediate 1", "what": "an adduct", "molecules": "Si₅H₁₄PO₇⁻ + H₃O⁺ + 2 H₂O", "free_energy_at_25_C_kJ_per_mol": {"ωB97M-V": 75.8, "PBE0-D3(BJ)": 71.7, "r²SCAN-D4": 70.6, "LC-ωPBE-D3(BJ)": 71.9, "ωB97M-V in C-PCM": 80.5}, "energy_without_thermal_terms_by_ωB97M-V_kJ_per_mol": -10.0, "centre": "Si3", "centre's_charge": 1.47, "centre's_neighbours": [{"atoms": "Si3–O7", "group": "O(Si), which leaves", "length_ang": 1.687, "bond_order": 0.66, "charge": -0.98, "hydrogen_bonds_accepted": 1}, {"atoms": "Si3–O2", "group": "O(Si)", "length_ang": 1.687, "bond_order": 0.65, "charge": -0.97, "hydrogen_bonds_accepted": 1, "angle_from_the_leaving_atom": 113}, {"atoms": "Si3–Si4", "group": "SiH₃", "length_ang": 2.338, "bond_order": 0.9, "charge": 0.33, "angle_from_the_leaving_atom": 124}, {"atoms": "Si3–O5", "group": "O(Si)", "length_ang": 1.735, "bond_order": 0.56, "charge": -1.02, "hydrogen_bonds_accepted": 0, "angle_from_the_leaving_atom": 93}, {"atoms": "Si3–O12", "group": "O(P)", "length_ang": 1.959, "bond_order": 0.38, "charge": -0.99, "hydrogen_bonds_accepted": 0, "angle_from_the_leaving_atom": 88}]}, {"point": "saddle 2", "what": "Between the two ends of its descents, Si3–O7 breaks and H37 moves from O16 to O7.", "unstable_mode_per_cm": "514i", "that_mode_mostly_changes": ["O7–H37", "O16–H37"], "free_energy_at_25_C_kJ_per_mol": {"ωB97M-V": 71.6, "PBE0-D3(BJ)": 69.7, "r²SCAN-D4": 67.4, "LC-ωPBE-D3(BJ)": 64.9, "ωB97M-V in C-PCM": 75.1}, "energy_without_thermal_terms_by_ωB97M-V_kJ_per_mol": 3.9, "note": "By ωB97M-V, with the thermal terms, it lies under a neighbouring minimum, and so is no barrier from that side.", "centre": "Si3", "centre's_charge": 1.47, "centre's_neighbours": [{"atoms": "Si3–O7", "group": "O(Si), which leaves", "length_ang": 1.863, "bond_order": 0.43, "charge": -0.92, "hydrogen_bonds_accepted": 1}, {"atoms": "Si3–O2", "group": "O(Si)", "length_ang": 1.659, "bond_order": 0.69, "charge": -1.0, "hydrogen_bonds_accepted": 0, "angle_from_the_leaving_atom": 87}, {"atoms": "Si3–Si4", "group": "SiH₃", "length_ang": 2.336, "bond_order": 0.9, "charge": 0.33, "angle_from_the_leaving_atom": 93}, {"atoms": "Si3–O5", "group": "O(Si)", "length_ang": 1.647, "bond_order": 0.71, "charge": -1.0, "hydrogen_bonds_accepted": 0, "angle_from_the_leaving_atom": 92}, {"atoms": "Si3–O13", "group": "O(P)", "length_ang": 1.881, "bond_order": 0.42, "charge": -0.97, "hydrogen_bonds_accepted": 0, "angle_from_the_leaving_atom": 176}], "other_changing_bonds": [{"atoms": "O7–H37", "length_ang": 1.224, "bond_order": 0.39}, {"atoms": "O16–H37", "length_ang": 1.189, "bond_order": 0.44}]}, {"point": "the products' complex", "molecules": "Si₄H₁₀PO₆⁻ + SiH₄O + H₃O⁺ + 2 H₂O", "free_energy_at_25_C_kJ_per_mol": {"ωB97M-V": 37.5, "PBE0-D3(BJ)": 30.0, "r²SCAN-D4": 29.8, "LC-ωPBE-D3(BJ)": 32.0, "ωB97M-V in C-PCM": 45.6}, "energy_without_thermal_terms_by_ωB97M-V_kJ_per_mol": -42.1, "centre": "Si3", "centre's_charge": 1.5, "centre's_neighbours": [{"atoms": "Si3–O7", "group": "OH(Si), which leaves", "length_ang": 4.581, "bond_order": 0, "charge": -0.9, "hydrogen_bonds_accepted": 1}, {"atoms": "Si3–O2", "group": "O(Si)", "length_ang": 1.627, "bond_order": 0.75, "charge": -1.0, "hydrogen_bonds_accepted": 0}, {"atoms": "Si3–Si4", "group": "SiH₃", "length_ang": 2.328, "bond_order": 0.93, "charge": 0.36}, {"atoms": "Si3–O5", "group": "O(Si)", "length_ang": 1.626, "bond_order": 0.74, "charge": -1.0, "hydrogen_bonds_accepted": 0}, {"atoms": "Si3–O13", "group": "O(P)", "length_ang": 1.666, "bond_order": 0.67, "charge": -0.97, "hydrogen_bonds_accepted": 0}]}], "barrier": {"at_25_C_kJ_per_mol": {"ωB97M-V": 76.5, "PBE0-D3(BJ)": 75.3, "r²SCAN-D4": 72.9, "LC-ωPBE-D3(BJ)": 73.7, "ωB97M-V in C-PCM": 84.4}, "range_over_the_methods_kJ_per_mol": 11.5, "that_range_as_percent_of_ωB97M-V's_barrier": 15, "by_ωB97M-V_it_runs": "from the separate reactants to saddle 1", "its_parts_by_ωB97M-V_kJ_per_mol": {"energy_in_a_vacuum": -88.7, "the_continuum": 77.6, "zero_point_energy": 15.7, "thermal_enthalpy": -7.7, "minus_T_times_entropy": 79.5}, "the_same_rise_by_the_structures'_B3LYP-D4_kJ_per_mol": 77.9}, "rates": [{"celsius": 25, "barrier_by_ωB97M-V_kJ_per_mol": 76.5, "log10_of_the_rate_per_second_with_1_mol_per_L_of_etchant": {"ωB97M-V": -0.6, "PBE0-D3(BJ)": -0.4, "r²SCAN-D4": 0.0, "LC-ωPBE-D3(BJ)": -0.1, "ωB97M-V in C-PCM": -2.0}, "log10_of_the_dilute_rate_constant_from_the_separate_reactants_by_ωB97M-V_L_per_mol_s": -0.6}, {"celsius": 80, "barrier_by_ωB97M-V_kJ_per_mol": 90.1, "log10_of_the_rate_per_second_with_1_mol_per_L_of_etchant": {"ωB97M-V": -0.5, "PBE0-D3(BJ)": -0.3, "r²SCAN-D4": 0.1, "LC-ωPBE-D3(BJ)": 0.0, "ωB97M-V in C-PCM": -1.6}}, {"celsius": 160, "barrier_by_ωB97M-V_kJ_per_mol": 109.5, "log10_of_the_rate_per_second_with_1_mol_per_L_of_etchant": {"ωB97M-V": -0.2, "PBE0-D3(BJ)": -0.1, "r²SCAN-D4": 0.2, "LC-ωPBE-D3(BJ)": 0.1, "ωB97M-V in C-PCM": -1.2}}], "net_reaction": {"about": "That bond's reaction with the neutral reagent, between separate molecules in the continuum with no explicit water, each at 1 mol/L but for water, which is pure. Against eight measured equilibria, ωB97M-V's net reactions are 28 kJ/mol (109%) too favourable for the four in which HF replaces a borate's OH, and 6 (47%) off on average for the rest.", "smiles": "O=P(O)(O)O + [SiH3]O[Si]([SiH3])(O[SiH3])O[SiH3] >> O=P(O)(O)O[Si]([SiH3])(O[SiH3])O[SiH3] + O[SiH3]", "free_energy_at_25_C_kJ_per_mol": {"ωB97M-V": 13.0, "PBE0-D3(BJ)": 14.4, "r²SCAN-D4": 15.5, "LC-ωPBE-D3(BJ)": 12.0, "CCSD(T)": 14.7, "ωB97M-V in C-PCM": 17.2}, "energy_without_thermal_terms_by_ωB97M-V_kJ_per_mol": -0.5}, "other_saddles_or_held_points": {"about": "These are the structures' own B3LYP-D4 energies, with no thermal terms, above the reactants' complex. None is on the paths above.", "list": [{"between": ["intermediate 1", "an adduct"], "is_a_saddle": true, "energy_kJ_per_mol": 43.7, "changing_bonds_ang": ["O–H 1.25", "O–H 1.17"]}, {"between": ["the reactants' complex", "the products' complex"], "is_a_saddle": true, "energy_kJ_per_mol": 56.1, "changing_bonds_ang": ["Si–O 1.88", "Si–O 1.86", "O–H 1.25", "O–H 1.57", "O–H 1.02", "O–H 1.18"]}]}, "starts_in_the_search": 10403, "series": ["Si(OSiH₃)₂R–OSiH₃, in which what changes is the group R on the centre", "Si(OSiH₃)₂(SiH₃)–OSiH₃ with each etchant"], "structures_ang": {"the separate cluster": ["Si -0.172 -2.527 1.183", "O -0.719 -0.987 0.946", "Si -0.663 0.333 -0.017", "Si -2.732 1.400 -0.045", "O -0.246 -0.140 -1.525", "Si 0.985 -0.308 -2.612", "O 0.492 1.341 0.549", "Si 1.853 1.470 1.474", "H -1.317 -3.462 1.093", "H 0.439 -2.609 2.529", "H 0.837 -2.865 0.150", "H -2.665 2.615 -0.897", "H -3.118 1.797 1.334", "H -3.767 0.484 -0.592", "H 2.266 0.104 -1.988", "H 0.702 0.543 -3.791", "H 1.062 -1.728 -3.026", "H 2.901 2.148 0.678", "H 2.318 0.120 1.874", "H 1.544 2.272 2.681"], "the reactants' complex": ["Si -3.172 0.536 -1.537", "O -1.616 0.082 -1.130", "Si -0.175 -0.269 -1.856", "Si -0.394 -0.591 -4.158", "O 0.824 0.990 -1.528", "Si 2.438 1.272 -1.217", "O 0.428 -1.586 -1.121", "Si 0.199 -3.028 -0.350", "O -0.605 0.534 3.797", "P -0.551 0.812 2.341", "O -1.200 2.186 1.975", "O 0.881 0.877 1.711", "O -1.354 -0.331 1.586", "O -0.590 3.196 -0.313", "O 2.524 -0.940 2.453", "O 1.153 -1.343 4.754", "H -4.079 -0.099 -0.558", "H -3.276 2.010 -1.467", "H -3.457 0.064 -2.911", "H -0.968 0.622 -4.793", "H -1.279 -1.753 -4.423", "H 0.953 -0.855 -4.726", "H 2.529 2.545 -0.473", "H 3.009 0.155 -0.435", "H 3.148 1.389 -2.512", "H -1.230 -3.182 0.009", "H 1.036 -3.045 0.870", "H 0.614 -4.121 -1.258", "H -1.469 -0.189 0.616", "H -0.979 2.579 1.056", "H 1.532 0.122 1.959", "H -1.373 3.468 -0.818", "H -0.176 2.483 -0.839", "H 2.478 -1.743 1.911", "H 2.121 -1.188 3.328", "H 1.589 -1.003 5.550", "H 0.487 -0.656 4.507"], "saddle 1": ["Si 2.176 -2.155 -0.093", "O 1.325 -0.708 -0.126", "Si -0.228 -0.478 -0.746", "Si -0.589 0.383 -2.876", "O -1.342 -0.236 0.468", "Si -2.154 -1.385 1.359", "O -0.527 -2.137 -0.990", "Si -1.191 -3.310 -1.916", "O 2.674 1.619 -0.233", "P 1.372 2.536 -0.316", "O 1.595 3.437 -1.615", "O 0.178 1.623 -0.476", "O 1.326 3.509 0.828", "O 1.230 0.214 2.735", "O -2.144 2.179 1.562", "O 0.078 2.534 2.798", "H 2.277 -2.742 -1.446", "H 1.561 -3.109 0.854", "H 3.525 -1.778 0.388", "H 0.651 1.030 -3.382", "H -1.678 1.393 -2.854", "H -0.973 -0.679 -3.850", "H -1.198 -2.308 2.011", "H -3.096 -2.149 0.509", "H -2.911 -0.642 2.390", "H -0.296 -3.642 -3.053", "H -2.508 -2.881 -2.452", "H -1.379 -4.519 -1.077", "H 2.395 0.671 -0.182", "H 1.694 2.934 -2.443", "H -2.263 2.918 0.945", "H 0.785 -0.510 3.203", "H 1.234 -0.052 1.796", "H -1.852 1.420 1.004", "H -0.854 2.417 2.381", "H 0.621 3.001 2.045", "H 0.485 1.600 2.850"], "intermediate 1": ["Si -1.122 1.411 2.433", "O -0.157 0.734 1.248", "Si -0.416 -0.730 0.450", "Si 0.479 -2.728 1.273", "O -2.017 -0.903 1.095", "Si -3.146 -1.860 1.781", "O -0.971 -0.524 -1.130", "Si -2.545 -0.363 -1.655", "O 2.473 -2.029 -2.001", "P 2.136 -0.525 -1.579", "O 1.093 0.015 -2.662", "O 1.405 -0.524 -0.242", "O 3.412 0.233 -1.659", "O 1.346 2.640 0.225", "O 0.813 2.824 -2.273", "O 3.814 2.105 0.194", "H -0.359 2.586 2.913", "H -1.327 0.471 3.557", "H -2.421 1.868 1.893", "H -0.489 -3.527 2.075", "H 1.656 -2.450 2.139", "H 0.937 -3.584 0.144", "H -3.212 -3.186 1.115", "H -4.468 -1.196 1.651", "H -2.860 -2.071 3.224", "H -3.329 -1.594 -1.406", "H -2.437 -0.142 -3.116", "H -3.206 0.803 -1.030", "H 1.730 -2.655 -1.939", "H 0.177 -0.165 -2.307", "H 0.843 1.846 0.588", "H 2.366 2.431 0.273", "H 1.099 2.734 -0.770", "H 0.891 1.899 -2.588", "H -0.103 3.085 -2.457", "H 4.137 1.705 1.016", "H 3.777 1.366 -0.473"], "saddle 2": ["Si 1.382 -2.120 -2.610", "O 1.210 -0.708 -1.779", "Si 0.130 -0.031 -0.717", "Si -1.754 1.113 -1.489", "O 0.409 -0.251 0.891", "Si 1.579 -0.370 2.031", "O 1.183 1.505 -0.756", "Si 2.563 1.706 -1.678", "O -2.205 -3.632 -0.640", "P -1.447 -2.558 0.265", "O -2.304 -2.002 1.342", "O -0.247 -3.336 0.973", "O -0.895 -1.606 -0.793", "O -2.720 0.533 2.208", "O -0.848 2.390 2.740", "O 0.561 3.260 0.778", "H 0.266 -2.319 -3.564", "H 2.655 -2.013 -3.361", "H 1.459 -3.279 -1.687", "H -3.007 0.633 -0.849", "H -1.875 0.852 -2.952", "H -1.678 2.588 -1.307", "H 0.929 -0.693 3.321", "H 2.323 0.907 2.162", "H 2.537 -1.445 1.672", "H 3.019 3.087 -1.386", "H 2.269 1.593 -3.123", "H 3.628 0.757 -1.286", "H -2.689 -4.310 -0.137", "H -3.365 0.901 1.587", "H 0.411 -3.719 0.367", "H -0.338 2.089 3.506", "H -2.515 -0.369 1.857", "H -1.491 1.659 2.532", "H 0.005 2.887 1.553", "H 0.000 3.904 0.314", "H 0.861 2.397 0.017"], "the products' complex": ["Si -2.945 -2.910 0.479", "O -2.058 -1.979 1.517", "Si -1.179 -0.623 1.705", "Si -0.995 -0.126 3.971", "O -1.861 0.592 0.866", "Si -1.802 1.538 -0.486", "O 2.583 1.593 0.319", "Si 1.947 2.024 1.787", "O -0.371 -1.595 -1.227", "P 0.806 -1.534 -0.306", "O 2.042 -0.794 -0.755", "O 1.317 -2.997 0.090", "O 0.344 -0.890 1.084", "O 2.204 2.784 -2.120", "O 2.012 0.394 -3.031", "O -0.380 -0.303 -3.570", "H -2.096 -3.997 -0.059", "H -4.062 -3.496 1.257", "H -3.486 -2.083 -0.623", "H -0.177 -1.167 4.645", "H -2.355 -0.116 4.569", "H -0.366 1.202 4.176", "H -2.693 0.969 -1.522", "H -2.277 2.889 -0.107", "H -0.416 1.619 -0.994", "H 0.485 2.254 1.698", "H 2.210 0.982 2.809", "H 2.613 3.290 2.169", "H 2.333 2.506 -1.179", "H -0.465 -0.830 -2.729", "H 0.607 -3.628 0.300", "H 2.386 0.682 -0.033", "H 1.354 3.253 -2.133", "H 1.059 0.177 -3.364", "H 2.081 -0.120 -2.149", "H -0.451 -0.946 -4.293", "H 2.048 1.385 -2.760"]}, "run_times": ["search by a learned potential (OrbMol-v2) plus a model of solvation (37 atoms): 825 s on 32 vCPUs (AMD EPYC).", "convergence of saddles, with the descents to their ends, by B3LYP-D4 in C-PCM water, in PySCF, 6 runs (37 atoms): 1,474 to 3,701 s each on 16 vCPUs (AMD EPYC, Intel Xeon).", "relaxation of the lowest candidates by B3LYP-D4 in C-PCM water, in PySCF, 3 runs (37 atoms): 811 to 3,196 s each on 16 vCPUs (AMD EPYC).", "vibrations by B3LYP-D4 in C-PCM water, in PySCF, 10 runs (37 atoms): 800 to 1,328 s each on 32 vCPUs (AMD EPYC, Intel Xeon).", "def2-TZVPD single points in PySCF, in four functionals in SMD water, and in ωB97M-V also in C-PCM and a vacuum, 7 runs (37 atoms): 1,402 to 2,037 s each on 8 vCPUs (AMD EPYC, Intel Xeon).", "search by a learned potential (OrbMol-v2) plus a model of solvation, 3 runs (17 to 22 atoms): 221 to 428 s each on 16 vCPUs (AMD EPYC, Intel Xeon).", "relaxation of the lowest candidates by B3LYP-D4 in C-PCM water, in PySCF, 2 runs (20 to 22 atoms): 324 to 551 s each on 8 vCPUs (AMD EPYC, Intel Xeon).", "vibrations by B3LYP-D4 in C-PCM water, in PySCF, 3 runs (17 to 22 atoms): 212 to 837 s each on 16 vCPUs (AMD EPYC, Intel Xeon).", "relaxation of the lowest candidates by B3LYP-D4 in C-PCM water, in PySCF, 3 runs (6 to 17 atoms): 17 to 276 s each on 4 vCPUs (AMD EPYC).", "search by a learned potential (OrbMol-v2) plus a model of solvation, 2 runs (6 to 8 atoms): 18 to 161 s each on 4 vCPUs (AMD EPYC).", "vibrations by B3LYP-D4 in C-PCM water, in PySCF, 2 runs (6 to 8 atoms): 21 to 79 s each on 4 vCPUs (AMD EPYC).", "def2-TZVPD single points in PySCF, in four functionals in SMD water, and in ωB97M-V also in C-PCM and a vacuum, 5 runs (6 to 22 atoms): 39 to 824 s each on 4 vCPUs (AMD EPYC)."]}